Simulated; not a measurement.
{"formula": "BeCN2", "space_group": "I-42d", "property": "point defect", "of": {"defect": "interstitial Li"}, "method": {"name": "DD-RSH-CAM supercell at one k-point, with the atoms held where r²SCAN left them after a search in PBEsol, and corrected for its size", "program": "VASP 6.6.1, with our DFT code for the band gap and the permittivities, and pydefect 0.10.1 for the correction", "known_error": "This sort of defect wasn't checked systematically, but donors' levels deeper than 0.1 eV were 0.4 eV from measured ones on average, and anion vacancies' 0.2 eV."}, "notes": ["Charges from +1 to −3 were calculated, in a supercell of 128 atoms whose images lie 10.9 Å apart. There, at one mean-value k-point, away from Γ, VASP relaxed twelve defect structures with PBEsol, and then, with r²SCAN, the best at each charge that the defect held. A relaxation stops, often at its first step in the second functional, once it is predicted to gain under 4 meV more in the first or 8 meV in the second, and that gain is counted. One that runs out of steps may have up to 50 meV left. The size correction (after Kumagai and Oba) uses a static permittivity of 5.3 to 9.0 by axis.", "Only its likeliest places were calculated, so a lower one may have been missed. Only the nearest neighbours are listed, so longer bonds may be left out.", "The remaining notes are on the crystal's structure and ground state.", "The gap in r²SCAN is typically 20 to 30% too narrow, by our tests."], "caution": "Some of these results are doubtful; see the notes after them.", "values": {"host_band_gap_eV": 7.25, "stable_charges": null, "transition_levels": null}, "structure": {"cell": {"a": 7.723, "c": 5.052}, "sites": [["Be", "8d", 0.0525, 0.25, 0.125], ["C", "8d", 0.5625, 0.25, 0.125], ["N", "16e", 0.0708, 0.6977, 0.3977]], "relaxed_in": "r²SCAN", "starting_structure": "a guess, made by putting other elements into another crystal's structure, and relaxing or resizing it with learned potentials"}, "ground_state": {"method": "r²SCAN", "program": "our DFT code", "energy_above_hull_meV_per_atom": 61, "magnetic_order": "none"}, "notes_on_the_results": {"notes": ["VASP then ran DD-RSH-CAM on six of the defect's structures and on the perfect cell, with the atoms held. Those are the states that were stable in r²SCAN or might become so, and the hybrid hasn't tested any other charge. The valence-band top is the perfect cell's highest level, moved by r²SCAN's step from its k-point to the true top, and the gap of 7.2 eV is DD-RSH-CAM's by our DFT code. DD-RSH-CAM's share of exact exchange falls from 100% at short range to 28% at long range, which is the inverse of the crystal's electronic permittivity, and is half way between at 0.3 Å.", "The study in r²SCAN has these doubts. At a charge of 0 the electron is loosely trapped. In our tests such ones came out up to 1.1 eV deeper than in HSE06, so that charge's energy and levels aren't settled. A charge more negative than 0 would be unusual for this defect, and isn't counted. That charge may be the lowest in mid-gap, so the energy there isn't settled. Whether a charge more negative than 0 is stable isn't known, since that turns on an energy that this method can't give. The hybrid ran only on its structures, so a level beside a charge of −1 isn't settled here either.", "As the Fermi level rises through the gap, the defect's charge seems to go from +1 to −1, then −3. (+1/−1) isn't settled, and came out 4.63 eV above the valence-band top and 2.62 eV below the conduction-band bottom. It takes more than one electron at once (negative U), and there the charge 0 lies 0.36 eV higher. (−1/−3) isn't settled, and came out 5.49 eV above the valence-band top and 1.76 eV below the conduction-band bottom. It takes more than one electron at once (negative U), and there the charge −2 lies 0.78 eV higher.", "Counting from the valence-band top, the study from r²SCAN's energies, in HSE06's gap of 5.8 eV, has (+1/0) at 3.46 eV; (0/−1) unsettled at 4.00 eV; (−1/−3) at 4.67 eV. That puts (+1/0) 2.34 eV and (−1/−3) 1.13 eV below HSE06's conduction-band bottom. That study's energy at a charge of 0 isn't plain r²SCAN's, whose self-interaction tends to spread a carrier. The trapped electron's energy is taken from its orbital, as calculated in the same structure without that carrier. Not all of that study's levels are settled.", "At a charge of +1, it has 4 N at 1.87 to 2.09 Å, and one Be atom has moved 1.1 Å away from it. At a charge of −1, it has 2 N at 1.91 to 2.12 Å and 2 C at 2.19 to 2.26 Å, and 2 C atoms have moved 0.7 to 0.8 Å off their sites. At a charge of −3, it has 4 N at 2.01 to 2.17 Å, 1 Be at 2.31 Å and 2 C at 2.34 Å, and 4 C atoms have moved 0.7 Å off their sites.", "At a charge of −3, DD-RSH-CAM leaves a force of 0.7 eV/Å, net of any in the perfect cell, on an atom, so that state might gain up to some tenths of an eV by relaxing. With self-interaction taken out, the study in r²SCAN traps an electron 2.34 eV from the conduction-band bottom, at a charge of 0. Methods can differ by half an eV or more on such a carrier, even on one structure.", "At a charge of −1 or −3 the defect has more electrons than its kind usually holds. The extra electrons may be trapped on the host's atoms beside it, and no run shows whether they would be lower if trapped far away.", "The remaining notes are on the crystal's structure and ground state.", "The crystal lies 61 meV per atom above another structure of this formula, one from our own calculations in space group Cmc2_1."]}, "run_times": {"this_property": ["Our DFT code, r²SCAN DFPT permittivity and Born charges with their ground state (16 atoms, 81 k-points, further k-points of its own for the field's response): 10 s on 16 vCPUs (AMD EPYC).", "Our DFT code, RPA@r²SCAN dielectric matrix at one q-point with its ground state (16 atoms, 3 k-points, 629 empty bands, 150 eV screening cutoff): 14 s on 16 vCPUs (AMD EPYC).", "Our DFT code, DD-RSH-CAM single point (16 atoms, 45 k-points): 21 s on 16 vCPUs (AMD EPYC).", "Our DFT code, DD-RSH-CAM's screened stand-in single point with band energies (16 atoms, 45 k-points, bands at 3 k-points): 42 s on 16 vCPUs (AMD EPYC).", "Our DFT code, r²SCAN single point (16 atoms, 81 k-points): 6 s on 4 vCPUs (AMD EPYC).", "Our DFT code, HSE06 single point with band energies (16 atoms, 45 k-points, bands at 3 k-points): 34 s on 16 vCPUs (AMD EPYC).", "Our DFT code, r²SCAN single point with band energies (16 atoms, 6×6×6 k-mesh, bands at 4 k-points): 9 s on 4 vCPUs (AMD EPYC).", "Our DFT code, r²SCAN DFPT Γ-point phonons, permittivity and Born charges with their ground state (16 atoms, 81 k-points, further k-points of its own for the field's response): 21 s on 16 vCPUs (AMD EPYC).", "pydefect, finite-size charge corrections, 25 runs: 2 to 4 s each on 4 vCPUs (AMD EPYC), summing to 68 s.", "Its runs, timed or not, include those on the perfect crystal, and the semilocal search for the defect's structures."]}}